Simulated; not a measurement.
{"formula": "GaMo3S6", "space_group": "Imm2", "property": "band gap", "method": {"name": "HSE06, without phonons or spin–orbit coupling, but for the values that name the coupling", "program": "dft", "known_error": "In our tests on 150 semiconductors to which it gave 1 to 4 eV, HSE06 missed the measured gap by 0.3 eV on average, and was up to about 1 eV too narrow in ionic ones."}, "notes": ["Whether the gap is direct is left open, since the calculated cell is nearly 3 copies of a smaller one, whose bands it folds together."], "structure": {"cell": {"a": 6.981, "b": 20.948, "c": 9.874}, "sites": [["Ga", "2a", 0, 0, 0], ["Ga", "2b", 0, 0.5, 0.253], ["Ga", "4d", 0, 0.1669, 0.2528], ["Mo", "4c", 0.2995, 0, 0.3609], ["Mo", "4d", 0, 0.1009, 0.6466], ["Mo", "4d", 0, 0.2342, 0.6513], ["Mo", "4d", 0, 0.4296, 0.6549], ["Mo", "8e", 0.2057, 0.1695, 0.8516], ["S", "4c", 0.2297, 0, 0.6194], ["S", "4c", 0.2507, 0, 0.1318], ["S", "4d", 0, 0.0768, 0.3878], ["S", "4d", 0, 0.0856, 0.8755], ["S", "4d", 0, 0.2568, 0.8835], ["S", "4d", 0, 0.2558, 0.3871], ["S", "4d", 0, 0.4095, 0.3883], ["S", "4d", 0, 0.4112, 0.8901], ["S", "8e", 0.2307, 0.3331, 0.6177], ["S", "8e", 0.2339, 0.332, 0.118]], "relaxed_in": "r²SCAN", "starting_structure": "a calculated one from the Materials Project"}, "values": {"band_gap_eV": 1.71, "gap_type": null, "least_direct_gap_eV": null, "band_gap_with_spin_orbit_eV": 1.67}, "ground_state": {"method": "r²SCAN", "program": "dft", "energy_above_hull_meV_per_atom": 29, "band_gap_eV": 1.07, "magnetic_order": "none"}, "notes_on_the_results": {"notes": ["The gap with spin–orbit coupling is HSE06's, less the 0.04 eV that the coupling takes from the gap in r²SCAN on this structure."]}, "run_times": {"this_property": ["HSE06 single point with band energies (40 atoms, 16 k-points, bands at 3 k-points): 1.8 min on 32 vCPUs (Intel Xeon).", "r²SCAN+SOC single point with band energies (40 atoms, 16 k-points, with a search for the band edges over many further k-points): 7.1 min on 16 vCPUs (Intel Xeon).", "Together these used 2.8 vCPU-hours.", "Of these, the runs added for a study of the band edges with spin–orbit coupling (methods run: r²SCAN+SOC) used 1.9 vCPU-hours.", "A calculation may also rest on runs that weren't added for it."]}}